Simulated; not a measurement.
{"formula": "Sc4Ta2In3C3", "space_group": "C2/c", "property": "plasma frequency and Fermi velocity", "method": {"name": "r²SCAN", "program": "The DFT code and BoltzTraP2 26.3.1", "known_error": "In our tests on 28 metals, its plasma frequencies missed the measured ones by 13% in the median and were mostly too high, most of all in the magnets Fe and FeSn, at 1.7 and 2.6 times the measured."}, "notes": ["BoltzTraP2 interpolated the bands from 1116 irreducible k-points. The sums over the Fermi surface are at 300 K, without spin–orbit coupling. The plasma frequency is Drude's, unscreened. All electrons are taken to have one mean free path λ, which isn't calculated. Correlations that make electrons heavier are left out."], "values": {"plasma_frequency_eV": 3.1, "rms_fermi_velocity_1e5_m_per_s": 3.65, "resistivity_times_mean_free_path_1e-16_ohm_m2": 20.5, "lowest_plasma_frequency_eV": 1.29, "highest_plasma_frequency_eV": 3.77, "resistivity_times_mean_free_path_along_best_axis_1e-16_ohm_m2": 13.9, "resistivity_times_mean_free_path_along_worst_axis_1e-16_ohm_m2": 96.1}, "structure": {"cell": {"a": 9.867, "b": 5.708, "c": 15.086, "beta": 103.02}, "sites": [["Sc", "8f", 0.1125, 0.0724, 0.0853], ["Sc", "8f", 0.2153, 0.0899, 0.4147], ["Ta", "8f", 0.0632, 0.4118, 0.9263], ["In", "4e", 0, 0.8919, 0.25], ["In", "8f", 0.1536, 0.4298, 0.2477], ["C", "4c", 0.25, 0.25, 0], ["C", "8f", 0.0776, 0.2672, 0.5]], "relaxed_in": "r²SCAN", "starting_structure": "a calculated one from the Open Quantum Materials Database"}, "ground_state": {"method": "r²SCAN", "program": "dft", "energy_above_hull_meV_per_atom": 19, "magnetic_order": "none"}, "notes_on_the_results": {"notes": ["The plasma frequency is 3.77 eV along a, 3.60 along b and 1.29 normal to the ab plane, with a root mean square of 3.10. On their own k-mesh, these sums have 0.48 states per eV and atom at the Fermi level.", "The resistivity times λ is 13.9 × 10⁻¹⁶ Ω m² along a, 15.6 along b and 96.1 normal to the ab plane, with a harmonic mean of 20.5."]}, "run_times": {"this_property": ["r²SCAN single point with band energies, 7 runs (24 atoms, 120 k-points): from 17 s (bands at 57 k-points) to 4.3 min (bands at 1,116 k-points) on 16 vCPUs, summing to 12 min.", "BoltzTraP2, band interpolation and Boltzmann transport, 4 runs (24 atoms, 8 bands): from 3 s (164 irreducible k-points) to 9 s (1,116 irreducible k-points) on 4 vCPUs (AMD EPYC), summing to 20 s.", "Together these used 3.3 vCPU-hours."]}}